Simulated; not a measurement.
{"formula": "Cu3GaF8", "space_group": "P2_1", "property": "relaxed structure and formation energy", "method": {"name": "r²SCAN+U (U = 3 eV on Cu)", "program": "dft", "known_error": "On oxides, oxysalts and halides of mono- and divalent Cu in our tests, each left out of the fit of its elements' energies, it missed measured formation enthalpies by 0.02 eV per atom on average. Its competing phases and elements may have used any of our builds. Put on one zero, their energies agreed within 0.13 meV per atom in nine of ten, but about one magnetic run in fifty ended in another state."}, "notes": ["A learned potential took the relaxation's first steps, and DFT finished it. No distortion of lower symmetry was looked for, except any that an order of spins or orbitals brings, so the crystal may be unstable against one.", "The hull is built from a list of measured and predicted phases of these elements, in the same method. Most of those were relaxed by a learned potential and then loosely by DFT, which in a few left the potential's cell as it was.", "The energies of the metals with a U, and of O₂, F₂ and Cl₂, each have a shift that is fitted to measured formation enthalpies.", "A label such as Cu1 counts that element's sites, in the structure's order.", "The formation energy is relative to Cu's fitted energy, α-Ga and F₂'s fitted energy.", "Our list of phases has no other structure of this formula, so none was compared.", "In our tests on five chlorides and bromides, the gap in r²SCAN with a U was up to 1.5 eV too narrow. We have tested no fluoride, whose gap may be several eV too narrow.", "r²SCAN+U can choose the wrong magnetic order, or give one to a crystal that really has none.", "With a U, an order of the d orbitals can distort a crystal far more than it really does."], "caution": "Some of these results are doubtful; see the notes after them.", "structure": {"cell": {"a": 4.651, "b": 10.126, "c": 6.109, "beta": 92.67}, "sites": [["Cu", "2a", 0.2075, 0, 0.2683], ["Cu", "2a", 0.2649, 0.2812, 0.4872], ["Cu", "2a", 0.2842, 0.5491, 0.2453], ["Ga", "2a", 0.27, 0.281, 0.9889], ["F", "2a", 0.0086, 0.2192, 0.7695], ["F", "2a", 0.0624, 0.2052, 0.2201], ["F", "2a", 0.0638, 0.446, 0.9978], ["F", "2a", 0.0775, 0.45, 0.4599], ["F", "2a", 0.4512, 0.113, 0.5107], ["F", "2a", 0.4826, 0.3508, 0.7513], ["F", "2a", 0.4849, 0.123, 0.9775], ["F", "2a", 0.4886, 0.8544, 0.7924]], "relaxed_in": "r²SCAN+U (U = 3 eV on Cu)", "before_relaxation": {"source": "a calculated one from the Alexandria database", "space_group": "C222", "cell": {"a": 5.401, "b": 9.728, "c": 6.144}, "sites": [["Cu", "2a", 0, 0, 0], ["Cu", "4k", 0.25, 0.25, 0.7549], ["Ga", "2d", 0, 0, 0.5], ["F", "4g", 0, 0.2013, 0], ["F", "4h", 0, 0.2027, 0.5], ["F", "8l", 0.2415, 0.0217, 0.7245]]}}, "values": {"formation_energy_eV_per_atom": -2.08, "energy_above_hull_meV_per_atom": 67, "band_gap_eV": 0.16, "gap_is_direct": false, "least_direct_gap_eV": 0.17, "density_g_per_cm3": 4.77, "volume_Å3_per_atom": 11.97, "magnetic_order": "ferromagnetic", "kind_of_order_is_decided_in_this_method": false, "net_moment_μB_per_formula_unit": 2.0, "dimensions_of_bonding": 3, "is_polar": true, "nearest_neighbours_Å": {"Ga–F": 1.86, "Cu–F": 1.91}, "neighbours": {"Cu1": "6 F (5 at 2.08 to 2.23 and 1 at 2.57 Å) [CuF₆ octahedron, uneven bonds, angles 67 to 108°; 1 more F at 3.02 Å]", "Cu2 and Cu3": "6 F at 1.91 to 2.25 Å [CuF₆ octahedron, uneven bonds, angles 73 to 106°]", "Ga": "6 F at 1.86 to 1.93 Å [GaF₆ octahedron, angles 85 to 95°]", "F1, F2, F3, F6 and F8": "1 Ga at 1.86 to 1.93 Å and 2 Cu at 1.99 to 2.25 Å", "F4": "3 Cu (1 at 1.92, 1 at 1.94 and 1 at 2.23 Å, the nearest two 106° apart)", "F5": "3 Cu (1 at 1.91, 1 at 2.00 and 1 at 2.15 Å)", "F7": "1 Ga at 1.89 Å and 2 Cu at 1.92 and 2.57 Å"}, "shortest_distances_of_other_pairs_Å": {"Cu–Ga": 3.05, "Cu–Cu": 3.09}, "lowest_mixture_of_other_formulas": [{"formula": "CuF2", "space_group": "P2_1/c", "share_of_atoms": 0.625, "formation_energy_eV_per_atom": -1.878, "structure_is_from": "the Materials Project"}, {"formula": "GaF3", "space_group": "R-3c", "share_of_atoms": 0.333, "formation_energy_eV_per_atom": -2.918, "structure_is_from": "the Materials Project"}, {"formula": "Cu", "share_of_atoms": 0.042}], "energy_above_that_mixture_meV_per_atom": 67}, "notes_on_the_results": {"notes": ["The crystal's relaxation began in space group C222 with 12 atoms in the primitive cell, and didn't keep that symmetry.", "Through their 6 F, Cu1 and Cu3 each share edges with 1 Cu and 1 Ga, and corners with 6 Cu (Cu–F–Cu 115 to 136°) and 2 Ga. Through its 6 F, Cu2 shares edges with 2 Cu and 2 Ga, and corners with 4 Cu (Cu–F–Cu 115 to 127°). Through its 6 F, Ga shares edges with 4 Cu, and corners with 4 Cu.", "The lowest calculated mixture of competing phases rests on the fitted energy of Cu, with which that metal's compounds are usually off by 0.1 eV for each of its atoms, and seldom by over 0.3. Alloys and other metal-rich compounds of Cu are left out in r²SCAN+U, and one of them might lower the mixture.", "The magnetic order is undecided, since an order that lay near or below parallel spins in rougher runs has no final run on this structure.", "Occupations of the d shells' natural orbitals, out of 1 for each spin, with U = 3 eV on Cu: Cu2, majority 1.00 × 3, 0.99 × 2 and minority 1.00 × 3, 0.99, 0.27; Cu3, majority 1.00 × 3, 0.99 × 2 and minority 1.00 × 3, 0.99, 0.29; Cu1, majority 1.00 × 4, 0.99 and minority 1.00 × 3, 0.98, 0.83.", "The electrons with a U may settle in several states, and this is the lowest that a search found in this cell. The orbitals with a U have less symmetry than the starting structure, and the atoms were free to follow.", "The band gap is indirect, from a point near k = (0.13, 0, 0.4) to a point near k = (0.48, 0, −0.14). Both edges of the gap belong to the minority spin. The least direct gap within one spin lies at the zone-boundary point k = (0.5, 0, 0). Here k is in the reciprocal axes of the conventional cell."]}, "run_times": {"relaxation_and_ground_state": ["The learned potential PET-MAD, first guess at the structure, which DFT may not use (12 atoms): 14 s on 4 vCPUs (AMD EPYC).", "r²SCAN+U single point, 11 runs (12 atoms): from 19 s (200 k-points, light settings) to 50 s (240 k-points, spin-polarised, light settings) on 4 vCPUs, summing to 6.3 min.", "r²SCAN+U single point, 41 runs (spin-polarised): from 15 s (12 atoms, 288 k-points, light settings) to 3.4 min (48 atoms, 150 k-points) on 16 vCPUs (AMD EPYC), summing to 32 min.", "r²SCAN+U search for the lowest filling of the orbitals, 3 runs (spin-polarised, light settings): from 28 s to 3.4 min (both of those: 12 atoms, 3×3×3 k-mesh) on 4 vCPUs, summing to 6.8 min.", "r²SCAN+U relaxation, 9 runs (spin-polarised): from 27 s (12 atoms, 240 k-points, 4 steps) to 22 min (48 atoms, 150 k-points, 27 steps) on 16 vCPUs (AMD EPYC), summing to 42 min.", "r²SCAN+U single point, 4 runs (12 atoms, spin-polarised, light settings): from 2.4 min (240 k-points) to 4.0 min (200 k-points) on 4 vCPUs, summing to 12 min.", "r²SCAN+U single point, 8 runs (spin-polarised, light settings): from 50 s (12 atoms, 288 k-points) to 2.7 min (24 atoms, 100 k-points) on 16 vCPUs (AMD EPYC), summing to 12 min.", "r²SCAN+U single point, 21 runs (spin-polarised): from 13 s (12 atoms, 245 k-points, light settings) to 3.9 min (48 atoms, 150 k-points) on 16 vCPUs (AMD EPYC), summing to 18 min.", "r²SCAN+U relaxation, 8 runs (spin-polarised): from 26 s (12 atoms, 240 k-points, 2 steps) to 2.0 min (24 atoms, 128 k-points, 11 steps) on 16 vCPUs (AMD EPYC), summing to 8.2 min.", "r²SCAN+U single point with band energies, 2 runs (24 atoms, 128 k-points, spin-polarised): 67 s (bands at 61 k-points) and 1.9 min (bands at 166 k-points) on 16 vCPUs (AMD EPYC).", "Together these used 33 vCPU-hours."]}}